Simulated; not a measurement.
{"formula": "FeIr", "space_group": "Pm-3m", "property": "magnetic ground state among collinear orders", "method": {"name": "r²SCAN", "program": "dft", "known_error": "On metals of V to Ni other than oxides and halides in our tests, it told rightly whether a magnet has a net moment or is an antiferromagnet in 82 of 96, made strong magnets' net moments 14% too large on average, and gave moments to 13 of 22 that have no magnetic order. Its competing phases and elements may have used one too. Put on one zero, their energies agreed within 0.13 meV per atom in nine of ten, but about one magnetic run in fifty ended in another state."}, "notes": ["The moments are spins alone, and a site's is that within a sphere whose radius is about 0.4 of its atom's shortest bond.", "The values with spin–orbit coupling rest on a further run, with no atom moved and the spins started along c. All the others leave it out.", "r²SCAN can give a metal moments that are too large, or that the real one lacks, and can choose the wrong order."], "caution": "Some of these results are doubtful; see the notes after them.", "values": {"magnetic_order": "antiferromagnetic", "kind_of_order_is_decided_in_this_method": true, "net_moment_μB_per_formula_unit": 0.0, "site_moments_μB": {"Fe": [3.35, -3.35]}, "with_spin_orbit": {"sizes_of_spin_moments_μB": {"Fe": 3.33}}, "without_it_on_the_same_k_points": {"sizes_of_spin_moments_μB": {"Fe": 3.35}}, "list_of_orders": [{"order": "the ground state's order (spins opposed in all of the Fe–Fe pairs at 3.01 Å and none at 4.25 Å)", "energy_meV_per_magnetic_atom": -129}, {"order": "spins opposed in 1/3 of the Fe–Fe pairs at 3.01 Å and 2/3 at 4.25 Å", "energy_meV_per_magnetic_atom": -64}, {"order": "parallel spins", "energy_meV_per_magnetic_atom": 0}, {"order": "spins opposed in 1/6 of the Fe–Fe pairs at 3.01 Å and 1/3 at 4.25 Å", "energy_meV_per_magnetic_atom": 29}]}, "structure": {"cell": {"a": 2.99}, "sites": [["Fe", "1a", 0, 0, 0], ["Ir", "1b", 0.5, 0.5, 0.5]], "relaxed_in": "r²SCAN", "starting_structure": "a calculated one from the Open Quantum Materials Database"}, "ground_state": {"method": "r²SCAN", "program": "dft", "energy_above_hull_meV_per_atom": 0}, "notes_on_the_results": {"notes": ["By their coarse meshes of k-points, the list's energies can be several meV off.", "The crystal's relaxation began in space group Pmma with 4 atoms in the primitive cell, and ended within 0.03 Å of the higher symmetry of space group Pm-3m.", "Spins are opposed in all of the Fe–Fe pairs at 2.99 Å and in none at 4.23 Å. The spins form alternating (111) layers, 1.7 Å apart.", "This is the lowest state found from 16 collinear starts. The list's distances and energies, per Fe, are from rougher runs with fewer k-points, on the structure relaxed from parallel spins. With the two compared states relaxed and with the full k-points, this state lies 138 meV per Fe below parallel spins. The list leaves out further states, from −58 up."]}}